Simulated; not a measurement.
{"formula": "CsCu2OsCl8", "space_group": "C2/m", "property": "relaxed structure and formation energy", "method": {"name": "r²SCAN+rVV10", "program": "dft"}, "notes": ["The values with spin–orbit coupling rest on a further run, with no atom moved and the spins started along c. All the others leave it out.", "The hull is built from a list of measured and predicted phases of these elements, in the same method. Most of those were relaxed by a learned potential and then loosely by DFT, which in a few left the potential's cell as it was.", "In our tests the cohesive energies of 22 transition metals missed by 0.4 eV per atom on average, and a compound carries its elements' errors in proportion.", "The states at the Fermi level are averaged over about 0.1 eV.", "A label such as Cl1 counts that element's sites, in the structure's order.", "The formation energy is relative to bcc Cs, fcc Cu, hcp Os and Cl₂ molecules.", "Our list of phases has no other structure of this formula, so none was compared.", "r²SCAN binds monovalent Cu in halides too weakly against divalent Cu and the metal, by 0.3 to 0.5 eV for each Cu atom in our tests against measurement. So it makes the real CuCl, CuBr and CuI unstable, and halides with less Cu too stable.", "Without a U, r²SCAN+rVV10 can turn an insulating oxide or halide with moments into a metal.", "The magnetic orders were compared without spin–orbit coupling, which is strong on Os, and can change which is lowest.", "r²SCAN+rVV10 can give a metal moments that are too large, or that the real one lacks, and can choose the wrong order."], "values": {"formation_energy_eV_per_atom": -0.953, "energy_above_hull_meV_per_atom": 104, "cohesive_energy_eV_per_atom": 3.3, "band_gap_eV": 0.0, "states_at_fermi_level_per_eV_per_atom": 0.37, "unenhanced_sommerfeld_coefficient_mJ_per_K2_per_mol_of_atoms": 0.87, "density_g_per_cm3": 3.92, "volume_Å3_per_atom": 25.87, "magnetic_order": "ferromagnetic", "kind_of_order_is_decided_in_this_method": true, "net_moment_μB_per_formula_unit": 3.0, "formation_energy_with_spin_orbit_eV_per_atom": -0.956, "band_gap_with_spin_orbit_eV": 0.0, "states_at_fermi_level_with_spin_orbit_per_eV_per_atom": 0.4, "dimensions_of_bonding": 3, "is_polar": false, "nearest_neighbours_Å": {"Cu–Cl": 2.22, "Os–Cl": 2.29, "Cs–Cl": 3.43}, "neighbours": {"Cs": "12 Cl (10 at 3.43 to 3.75 and 2 at 4.22 Å), 4 Cu at 3.71 Å and 2 Os at 4.19 Å [distorted CsCl₁₂ icosahedron; 4 more Cl at 5.04 Å]", "Cu": "4 Cl (1 at 2.22, 2 at 2.30 and 1 at 2.38 Å) [CuCl₄, with angles of 93, 96, 99 and 130°]", "Os": "6 Cl (2 at 2.29 and 4 at 2.35 Å) [OsCl₆ octahedron]", "Cl1": "1 Os at 2.29 Å and 1 Cs at 3.46 Å", "Cl2": "2 Cu at 2.22 and 2.38 Å (87° apart) and 3 Cs (2 at 3.75 and 1 at 4.22 Å)", "Cl3": "1 Cu at 2.30 Å, 1 Os at 2.35 Å (Cu–Cl–Os 132°) and 1 Cs at 3.43 Å"}, "shortest_distances_of_other_pairs_Å": {"Cu–Cu": 3.17}, "lowest_mixture_of_other_formulas": [{"formula": "CuCl2", "space_group": "C2/m", "share_of_atoms": 0.5, "formation_energy_eV_per_atom": -0.804, "structure_is_from": "the Materials Project"}, {"formula": "Cs2OsCl6", "space_group": "I4/mmm", "share_of_atoms": 0.25, "formation_energy_eV_per_atom": -1.555, "structure_is_by_analogy": true}, {"formula": "CsOsCl6", "space_group": "C2/c", "share_of_atoms": 0.222, "formation_energy_eV_per_atom": -1.198, "structure_is_from": "OQMD"}, {"formula": "Os", "share_of_atoms": 0.028}], "energy_above_that_mixture_meV_per_atom": 104}, "structure": {"cell": {"a": 11.42, "b": 6.718, "c": 8.371, "beta": 104.8}, "sites": [["Cs", "2a", 0, 0, 0], ["Cu", "4i", 0.4906, 0, 0.1855], ["Os", "2c", 0, 0, 0.5], ["Cl", "4i", 0.1714, 0, 0.4055], ["Cl", "4i", 0.3502, 0, 0.9216], ["Cl", "8j", 0.0893, 0.2456, 0.6921]], "relaxed_in": "r²SCAN+rVV10", "before_relaxation": {"source": "a calculated one from the Alexandria database", "space_group": "C2/m", "cell": {"a": 12.436, "b": 6.827, "c": 8.483, "beta": 98.77}, "sites": [["Cs", "2a", 0, 0, 0], ["Cu", "4i", 0.4831, 0, 0.1851], ["Os", "2c", 0, 0, 0.5], ["Cl", "4i", 0.1526, 0, 0.3765], ["Cl", "4i", 0.3661, 0, 0.9335], ["Cl", "8j", 0.084, 0.2429, 0.6772]]}}, "notes_on_the_results": {"notes": ["DFT reaches this structure both by itself and after a learned potential has taken the relaxation's first steps. No distortion of lower symmetry was looked for, except any that an order of spins or orbitals brings, so the crystal may be unstable against one.", "Through its 4 Cl, Cu shares an edge with 1 Cu, and corners with 2 Os. Through its 6 Cl, Os shares corners with 4 Cu. That count leaves out Cs.", "The crystal's strongest bonds, judged by their lengths, formed layers before its relaxation, and now form a three-dimensional network. A bond that joins them, Cs–Cl, has shortened from 4.67 to 4.22 Å."], "on_the_method": {"known_error": "On compounds with a large volume per atom in our tests, it missed measured formation enthalpies by 0.06 eV per atom and volumes by 1.7% on average. Its competing phases and elements may have used any of our builds. Put on one zero, their energies agreed within 0.13 meV per atom in nine of ten, but about one magnetic run in fifty ended in another state."}}, "run_times": {"relaxation_and_ground_state": ["The learned potential PET-MAD, first guess at the structure, which DFT may not use (12 atoms): 20 s on 4 vCPUs (AMD EPYC).", "r²SCAN+rVV10 single point, 3 runs (12 atoms): from 14 s (72 k-points, light settings) to 25 s (30 k-points, spin-polarised) on 4 vCPUs (Intel Xeon), summing to 60 s.", "r²SCAN+rVV10 single point, 23 runs (spin-polarised, light settings): from 7 s (24 atoms, 36 k-points) to 28 s (24 atoms, 50 k-points) on 16 vCPUs, summing to 6.2 min.", "r²SCAN+rVV10 relaxation, 5 runs (spin-polarised): from 8 s (12 atoms, 48 k-points, 3 steps) to 2.0 min (24 atoms, 144 k-points, 5 steps) on 16 vCPUs, summing to 3.8 min.", "r²SCAN+rVV10 single point with band energies, 3 runs (12 atoms, 288 k-points, spin-polarised): from 15 s (bands at 15 k-points) to 51 s (bands at 216 k-points) on 16 vCPUs, summing to 1.9 min.", "r²SCAN+rVV10 single point with density of states (12 atoms, 75 k-points, 600-point k-mesh for the density of states, spin-polarised): 36 s on 16 vCPUs (Intel Xeon).", "r²SCAN+rVV10+SOC single point with density of states (12 atoms, 75 k-points, 600-point k-mesh for the density of states): 85 s on 16 vCPUs (Intel Xeon).", "Together these used 3.8 vCPU-hours."]}}